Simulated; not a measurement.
{"formula": "NaLiSc2F8", "space_group": "Cmmm", "property": "effective masses", "method": {"name": "r²SCAN without spin–orbit coupling or phonons, as the bare bands' conductivity masses, averaged over each edge's carriers at 300 K", "program": "The DFT code and BoltzTraP2 26.3.1"}, "notes": ["A carrier's mass is the harmonic mean over directions.", "The distance to the next band is the least at one k-point, among the states within 0.1 eV of the edge.", "The remaining notes are on the crystal's structure and ground state.", "The gap of a halide in r²SCAN is typically 25 to 35% too narrow, by our tests."], "caution": "Some of these results are doubtful; see the notes after them.", "structure": {"cell": {"a": 6.7, "b": 6.972, "c": 6.478}, "sites": [["Na", "2a", 0, 0, 0], ["Li", "2d", 0, 0, 0.5], ["Sc", "4l", 0, 0.5, 0.2551], ["F", "4i", 0, 0.3206, 0], ["F", "4j", 0, 0.3115, 0.5], ["F", "8o", 0.2071, 0, 0.2693]], "relaxed_in": "r²SCAN", "starting_structure": "a calculated one from the Alexandria database"}, "values": {"electron_mass_mₑ": 6.0, "electron_masses_by_direction_mₑ": {"along c": 2.9, "along b": 11, "along a": 16}, "electron_density_of_states_mass_mₑ": 5.9, "effective_density_of_conduction_states_at_300_K_per_cm3": 3.6e+20, "conduction_bottom_at": "Γ", "distance_to_the_next_conduction_band_eV": 0.41, "hole_mass_mₑ": 5.8, "hole_masses_by_direction_mₑ": {"along a": 3.8, "along c": 6.4, "along b": 11}, "hole_density_of_states_mass_mₑ": 5.8, "effective_density_of_valence_states_at_300_K_per_cm3": 3.5e+20, "valence_top_at": "Γ", "distance_to_the_next_valence_band_eV": 0.01}, "ground_state": {"method": "r²SCAN", "program": "dft", "energy_above_hull_meV_per_atom": 49, "magnetic_order": "none"}, "notes_on_the_results": {"on_the_method": {"known_error": "We have no test on bands as narrow as its electrons' and holes', whose masses depend strongly on the functional, and whose real carriers often hop as small polarons."}}, "run_times": {"this_property": ["r²SCAN single point with band energies, 2 runs (12 atoms, 72 k-points): 16 s (bands at 65 k-points) and 18 s (bands at 75 k-points) on 4 vCPUs (Intel Xeon).", "r²SCAN single point with band energies, 3 runs (12 atoms, 72 k-points): from 10 s (bands at 320 k-points) to 16 s (bands at 274 k-points) on 16 vCPUs (Intel Xeon), summing to 37 s.", "BoltzTraP2, band interpolation and Boltzmann transport (12 atoms, 10 bands, 390 irreducible k-points): 9 s on 4 vCPUs (Intel Xeon).", "Together these used 13 vCPU-minutes."]}}